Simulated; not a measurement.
{"material": "amorphous Sc₀.₆Si₀.₄O₁.₀₃N₀.₄₄ on Si", "family": "amorphous insulators on silicon, germanium and other cubic channels", "design": {"channel": "Si", "host": "Sc", "guest": "Si", "share": 0.4, "nitrogen": 0.3}, "what": "one periodic stack of amorphous Sc₀.₆Si₀.₄O₁.₀₃N₀.₄₄ and Si(001), with two interfaces", "formula": "Sc31N27O64Si109", "method": "A stack is periodic, with two abrupt interfaces on Si(001), and has no native oxide, interlayer, hydrogen or fixed charge. The insulator has just enough extra anions to take the electrons of the faces' cut bonds. The insulator was melted and quenched between the faces by the learned potential PET-MAD, with every mass set to 25 u, under restraints that keep the channel whole, its back bonds free of anions, the anions apart and the film unpolarised. Then r²SCAN relaxed it for up to about eight steps at one k-point, with the channel's inner planes held, and lined up the two sides by the potentials at their atoms. The insulator's edges are medians over 6 cells of the glass alone, which PET-MAD quenched and r²SCAN relaxed. They are from PBE0 with 1/ε∞ of exact exchange, in one snapshot of PET-MAD's zero-point and 300 K vibrations. The channel's edges are HSE06's at r²SCAN's lattice, with the valence edge raised as spin–orbit coupling raises r²SCAN's. The code is our DFT code, but for the channel's lattice and spin–orbit shift and the glass's ε∞, which are VASP's.", "check_against_measurements": {"summary": "This method failed its check, against internal photoemission from one group on 12 channels and photoemission from seven groups on silicon. Between channels, a change in the insulator's conduction edge over the channel's valence edge was 0.68 eV off (root mean square), where 0.5 was allowed and predicting no change gives 0.70. A change of insulator was 0.69 eV off for electrons, against 0.64, and 0.87 for holes, against 0.92. Without silica, both were about twice as far off as predicting no change. Against internal photoemission, the conduction edges of insulators other than silica lay 0.5 eV too low on silicon, on average, and 0.5 eV too high on germanium. Barriers for holes were 0.7 eV too high on average, and Al₂O₃'s and HfO₂'s on silicon 0.9 to 2.3 eV too high. Nine of the alloy channels weren't compared, SiGe among them. The channel's gap, which the barrier for electrons subtracts, is unchecked, as are the density, the permittivity and the bonds.", "properties": {}}, "caveats": ["The potential feels no long-range field, and it sets where the ions near the interface end up, and so the interface's dipole. Melting eight pairs again in r²SCAN moved their mean barriers by up to 0.7 eV, and the standard errors leave that out.", "A stack has a gap if r²SCAN gives it over 0.3 eV at its one k-point. The others are averaged in, and the mean is unsound if they are the majority.", "By our own rule, a cell is partly crystallised if its cations' strongest Bragg peak is over half a perfect crystal's. Glassy ones have 0.15 to 0.4 of it, and some lie between.", "The hybrid's gaps of these glasses can miss those of real films by about 2 eV either way. Silica's is 9.9 eV against a measured 8.9 (Afanas'ev and Stesmans, 2000)."], "against_photoemission": "This very pair wasn't compared. In the check's Sc₂O₃ on Si, the insulator's conduction edge over the channel's valence edge is 0.33 eV below one group's measured value, and the barrier for holes is 0.51 eV above what follows from that group's gap of the insulator. Nitrogen moves the valence edge, and this design may miss by another amount.", "this_stack": {"electron_barrier_ev": 1.67, "hole_barrier_ev": 2.504, "r2scan_gap_at_one_k_point_ev": 0.832}, "mean_of_all_stacks": {"electron_barrier_ev": 1.802, "hole_barrier_ev": 2.37, "percent_with_a_gap": 80.0}, "partly_crystallised": false, "strongest_bragg_peak_of_the_cations": 0.213, "mean_atom_of_the_channel_faces": {"bonds_to_insulator_anions": 1.875, "bonds_to_insulator_cations": 0.062, "bonds_along_the_face": 0.25, "share_with_under_four_bonds": 0.0}, "largest_force_left_ev_angstrom": 0.089, "quench_ps": 14.1, "structure_from_learned_potential": {"lattice_angstrom": [[10.88, 0.0, 0.0], [0.0, 10.88, 0.0], [0.0, 0.0, 31.484]], "sites_fractional": [["Si", 0.9855, 0.9937, 0.4236], ["Si", 0.2734, 0.2757, 0.4308], ["Si", 0.9501, 0.4374, 0.4275], ["Si", 0.2536, 0.7813, 0.4411], ["Si", 0.4623, 0.9917, 0.4374], ["Si", 0.7952, 0.275, 0.4278], ["Si", 0.5153, 0.4366, 0.4535], ["Si", 0.7833, 0.7821, 0.4314], ["Si", 0.1227, 0.3734, 0.3886], ["Si", 0.3719, 0.1268, 0.3879], ["Si", 0.1287, 0.8721, 0.3874], ["Si", 0.3539, 0.6449, 0.3922], ["Si", 0.6292, 0.3756, 0.3922], ["Si", 0.8732, 0.1267, 0.3819], ["Si", 0.619, 0.8814, 0.3951], ["Si", 0.8758, 0.62, 0.3918], ["Si", 0.0044, 0.2507, 0.3431], ["Si", 0.25, 0.0007, 0.3449], ["Si", 0.0003, 0.7444, 0.3465], ["Si", 0.2485, 0.5038, 0.3475], ["Si", 0.5043, 0.2515, 0.3469], ["Si", 0.7411, 0.9971, 0.3455], ["Si", 0.4991, 0.7512, 0.3495], ["Si", 0.7475, 0.5021, 0.3468], ["Si", 0.125, 0.125, 0.3024], ["Si", 0.375, 0.375, 0.3024], ["Si", 0.125, 0.625, 0.3024], ["Si", 0.375, 0.875, 0.3024], ["Si", 0.625, 0.125, 0.3024], ["Si", 0.875, 0.375, 0.3024], ["Si", 0.625, 0.625, 0.3024], ["Si", 0.875, 0.875, 0.3024], ["Si", 0.0, 0.0, 0.2592], ["Si", 0.25, 0.25, 0.2592], ["Si", 0.0, 0.5, 0.2592], ["Si", 0.25, 0.75, 0.2592], ["Si", 0.5, 0.0, 0.2592], ["Si", 0.75, 0.25, 0.2592], ["Si", 0.5, 0.5, 0.2592], ["Si", 0.75, 0.75, 0.2592], ["Si", 0.125, 0.375, 0.216], ["Si", 0.375, 0.125, 0.216], ["Si", 0.125, 0.875, 0.216], ["Si", 0.375, 0.625, 0.216], ["Si", 0.625, 0.375, 0.216], ["Si", 0.875, 0.125, 0.216], ["Si", 0.625, 0.875, 0.216], ["Si", 0.875, 0.625, 0.216], ["Si", 0.0, 0.25, 0.1728], ["Si", 0.25, 0.0, 0.1728], ["Si", 0.0, 0.75, 0.1728], ["Si", 0.25, 0.5, 0.1728], ["Si", 0.5, 0.25, 0.1728], ["Si", 0.75, 0.0, 0.1728], ["Si", 0.5, 0.75, 0.1728], ["Si", 0.75, 0.5, 0.1728], ["Si", 0.125, 0.125, 0.1296], ["Si", 0.375, 0.375, 0.1296], ["Si", 0.125, 0.625, 0.1296], ["Si", 0.375, 0.875, 0.1296], ["Si", 0.625, 0.125, 0.1296], ["Si", 0.875, 0.375, 0.1296], ["Si", 0.625, 0.625, 0.1296], ["Si", 0.875, 0.875, 0.1296], ["Si", 0.0023, 0.9985, 0.0851], ["Si", 0.252, 0.2493, 0.0849], ["Si", 0.0047, 0.4986, 0.088], ["Si", 0.254, 0.7448, 0.0877], ["Si", 0.512, 0.993, 0.085], ["Si", 0.7506, 0.2469, 0.0851], ["Si", 0.501, 0.5006, 0.0834], ["Si", 0.7526, 0.7448, 0.084], ["Si", 0.1263, 0.3808, 0.0427], ["Si", 0.3838, 0.1182, 0.0444], ["Si", 0.1374, 0.8727, 0.0452], ["Si", 0.37, 0.6259, 0.04], ["Si", 0.6282, 0.3728, 0.0404], ["Si", 0.8784, 0.1223, 0.0409], ["Si", 0.6254, 0.8566, 0.0355], ["Si", 0.8918, 0.624, 0.0431], ["Si", 0.9831, 0.2723, 0.0008], ["Si", 0.2894, 0.9652, 0.0027], ["Si", 0.041, 0.7335, 0.9991], ["Si", 0.235, 0.5109, 0.9948], ["Si", 0.53, 0.2137, 0.0], ["Si", 0.768, 0.0346, 0.9832], ["Si", 0.4441, 0.7943, 0.999], ["Si", 0.7825, 0.4823, 0.0022], ["O", 0.7194, 0.8505, 0.6566], ["Sc", 0.3013, 0.8192, 0.8389], ["O", 0.213, 0.9096, 0.786], ["O", 0.0015, 0.0838, 0.8758], ["Sc", 0.5382, 0.5337, 0.5302], ["O", 0.7249, 0.8907, 0.995], ["Sc", 0.6534, 0.2537, 0.8223], ["N", 0.8073, 0.5505, 0.6294], ["N", 0.2794, 0.2534, 0.7839], ["Si", 0.8113, 0.6911, 0.524], ["O", 0.8823, 0.3757, 0.9837], ["Sc", 0.0862, 0.0339, 0.5787], ["O", 0.171, 0.2192, 0.5558], ["O", 0.3412, 0.4649, 0.7318], ["O", 0.0751, 0.8692, 0.5481], ["N", 0.1589, 0.4329, 0.6087], ["Sc", 0.8322, 0.9667, 0.5547], ["O", 0.0029, 0.4741, 0.6815], ["O", 0.8589, 0.9158, 0.8569], ["Sc", 0.2061, 0.4785, 0.682], ["N", 0.2908, 0.4225, 0.9561], ["Sc", 0.0244, 0.8775, 0.6605], ["O", 0.1384, 0.6266, 0.9764], ["Si", 0.2643, 0.9286, 0.7365], ["O", 0.1785, 0.638, 0.5623], ["Sc", 0.3992, 0.6455, 0.7455], ["Sc", 0.8076, 0.4025, 0.5161], ["Sc", 0.1294, 0.7314, 0.761], ["O", 0.2284, 0.0246, 0.9583], ["Si", 0.0868, 0.3101, 0.5856], ["N", 0.7974, 0.236, 0.4807], ["O", 0.6416, 0.1455, 0.7644], ["Si", 0.6533, 0.522, 0.9202], ["Si", 0.5253, 0.9381, 0.8592], ["O", 0.208, 0.6408, 0.7094], ["Sc", 0.3498, 0.1787, 0.8417], ["O", 0.2925, 0.6981, 0.8935], ["O", 0.7297, 0.5686, 0.5311], ["N", 0.5233, 0.688, 0.6748], ["O", 0.4637, 0.2149, 0.5523], ["N", 0.0532, 0.1067, 0.7694], ["Sc", 0.6862, 0.236, 0.7051], ["Si", 0.8536, 0.0509, 0.8826], ["N", 0.7661, 0.725, 0.8089], ["O", 0.5037, 0.3569, 0.7808], ["O", 0.972, 0.4218, 0.4786], ["N", 0.3825, 0.8359, 0.7234], ["O", 0.4722, 0.7635, 0.9486], ["Sc", 0.4304, 0.3106, 0.6018], ["N", 0.9095, 0.9728, 0.7009], ["O", 0.2938, 0.0104, 0.567], ["Si", 0.3801, 0.3332, 0.7525], ["Si", 0.3044, 0.186, 0.6864], ["Sc", 0.5435, 0.8766, 0.6857], ["O", 0.9983, 0.6899, 0.6423], ["Si", 0.8855, 0.775, 0.8358], ["Si", 0.1778, 0.1809, 0.7503], ["O", 0.0437, 0.0719, 0.4609], ["O", 0.79, 0.3081, 0.6512], ["Si", 0.6174, 0.4579, 0.7703], ["Sc", 0.6197, 0.1899, 0.5127], ["N", 0.646, 0.1277, 0.9805], ["Sc", 0.4304, 0.3829, 0.9117], ["N", 0.3304, 0.5849, 0.6346], ["Si", 0.264, 0.5339, 0.5884], ["O", 0.6916, 0.433, 0.8152], ["O", 0.1843, 0.942, 0.6334], ["N", 0.843, 0.0313, 0.9355], ["O", 0.736, 0.6117, 0.8883], ["Sc", 0.6236, 0.1712, 0.9169], ["O", 0.5469, 0.6381, 0.5909], ["O", 0.8616, 0.6555, 0.7126], ["O", 0.6505, 0.8967, 0.7415], ["N", 0.1714, 0.2745, 0.702], ["O", 0.4889, 0.075, 0.4803], ["O", 0.4154, 0.909, 0.637], ["N", 0.5074, 0.5578, 0.9], ["Si", 0.7141, 0.4175, 0.624], ["O", 0.3888, 0.9939, 0.8443], ["O", 0.5123, 0.2426, 0.8614], ["O", 0.1786, 0.7385, 0.4838], ["N", 0.896, 0.9853, 0.6175], ["O", 0.4897, 0.5773, 0.4704], ["O", 0.6401, 0.3728, 0.9189], ["O", 0.2801, 0.2553, 0.8915], ["Sc", 0.0122, 0.2157, 0.4981], ["O", 0.0577, 0.2014, 0.9617], ["Sc", 0.0456, 0.0163, 0.9367], ["O", 0.7675, 0.7867, 0.5615], ["O", 0.3719, 0.4646, 0.5613], ["O", 0.6849, 0.4052, 0.7291], ["Sc", 0.6249, 0.6355, 0.8367], ["O", 0.754, 0.7482, 0.4805], ["O", 0.5738, 0.0014, 0.9013], ["O", 0.8874, 0.8884, 0.4392], ["N", 0.3394, 0.1579, 0.6355], ["N", 0.9964, 0.8094, 0.9535], ["O", 0.2752, 0.6809, 0.7942], ["N", 0.5711, 0.6051, 0.7705], ["Sc", 0.72, 0.7168, 0.748], ["Si", 0.6827, 0.0033, 0.7759], ["Si", 0.0985, 0.7347, 0.5288], ["N", 0.9515, 0.106, 0.5444], ["O", 0.6183, 0.9739, 0.8203], ["Si", 0.7997, 0.9815, 0.6611], ["N", 0.7271, 0.5788, 0.9642], ["O", 0.1458, 0.8589, 0.7115], ["O", 0.2262, 0.2232, 0.476], ["O", 0.8328, 0.0193, 0.7809], ["Si", 0.922, 0.0726, 0.7423], ["N", 0.9585, 0.3679, 0.5614], ["O", 0.9468, 0.7025, 0.877], ["Sc", 0.0516, 0.9764, 0.8224], ["O", 0.3584, 0.8867, 0.4519], ["O", 0.145, 0.8811, 0.8712], ["N", 0.9616, 0.6572, 0.5292], ["O", 0.456, 0.2344, 0.9533], ["Si", 0.9112, 0.5923, 0.6701], ["O", 0.7083, 0.0964, 0.5591], ["N", 0.558, 0.4314, 0.6352], ["Sc", 0.8459, 0.2044, 0.5894], ["Sc", 0.3025, 0.7641, 0.6667], ["Sc", 0.6991, 0.7127, 0.6159], ["Sc", 0.3272, 0.1387, 0.5227], ["Si", 0.4412, 0.6983, 0.9035], ["O", 0.6851, 0.0752, 0.6708], ["O", 0.7605, 0.1561, 0.8645], ["O", 0.9994, 0.8016, 0.8021], ["Si", 0.3179, 0.0091, 0.6183], ["O", 0.718, 0.3513, 0.5762], ["O", 0.8695, 0.2057, 0.7231], ["N", 0.4967, 0.7828, 0.8603], ["Si", 0.4912, 0.5795, 0.6372], ["N", 0.5883, 0.3767, 0.4969], ["O", 0.425, 0.2573, 0.7086], ["O", 0.3803, 0.3774, 0.4405], ["Sc", 0.2471, 0.2367, 0.9519], ["Sc", 0.982, 0.2902, 0.6802], ["Sc", 0.9907, 0.5478, 0.5845], ["O", 0.0294, 0.2166, 0.6229], ["Sc", 0.8212, 0.725, 0.9337], ["Sc", 0.1099, 0.7321, 0.9076], ["N", 0.2697, 0.0743, 0.722]]}, "structure_after_r2scan": {"lattice_angstrom": [[10.88, 0.0, 0.0], [0.0, 10.88, 0.0], [0.0, 0.0, 31.484]], "sites_fractional": [["Si", 0.9829, 0.9935, 0.4256], ["Si", 0.2722, 0.2773, 0.4314], ["Si", 0.9481, 0.439, 0.4277], ["Si", 0.2542, 0.7845, 0.4417], ["Si", 0.4613, 0.9941, 0.4381], ["Si", 0.7924, 0.2761, 0.4288], ["Si", 0.5137, 0.4402, 0.4543], ["Si", 0.7834, 0.7831, 0.4308], ["Si", 0.121, 0.3742, 0.3891], ["Si", 0.3705, 0.1279, 0.3887], ["Si", 0.1274, 0.8736, 0.3878], ["Si", 0.3538, 0.6454, 0.3925], ["Si", 0.6266, 0.3776, 0.3919], ["Si", 0.8716, 0.1265, 0.3827], ["Si", 0.6183, 0.8832, 0.3959], ["Si", 0.876, 0.6217, 0.3917], ["Si", 0.0036, 0.2497, 0.3436], ["Si", 0.2502, 0.0011, 0.3452], ["Si", 0.0008, 0.7447, 0.3464], ["Si", 0.2484, 0.5031, 0.3479], ["Si", 0.5031, 0.2512, 0.3471], ["Si", 0.7411, 0.997, 0.3457], ["Si", 0.4995, 0.7521, 0.3498], ["Si", 0.7477, 0.5023, 0.3468], ["Si", 0.125, 0.125, 0.3024], ["Si", 0.375, 0.375, 0.3024], ["Si", 0.125, 0.625, 0.3024], ["Si", 0.375, 0.875, 0.3024], ["Si", 0.625, 0.125, 0.3024], ["Si", 0.875, 0.375, 0.3024], ["Si", 0.625, 0.625, 0.3024], ["Si", 0.875, 0.875, 0.3024], ["Si", 0.0, 0.0, 0.2592], ["Si", 0.25, 0.25, 0.2592], ["Si", 0.0, 0.5, 0.2592], ["Si", 0.25, 0.75, 0.2592], ["Si", 0.5, 0.0, 0.2592], ["Si", 0.75, 0.25, 0.2592], ["Si", 0.5, 0.5, 0.2592], ["Si", 0.75, 0.75, 0.2592], ["Si", 0.125, 0.375, 0.216], ["Si", 0.375, 0.125, 0.216], ["Si", 0.125, 0.875, 0.216], ["Si", 0.375, 0.625, 0.216], ["Si", 0.625, 0.375, 0.216], ["Si", 0.875, 0.125, 0.216], ["Si", 0.625, 0.875, 0.216], ["Si", 0.875, 0.625, 0.216], ["Si", 0.0, 0.25, 0.1728], ["Si", 0.25, 0.0, 0.1728], ["Si", 0.0, 0.75, 0.1728], ["Si", 0.25, 0.5, 0.1728], ["Si", 0.5, 0.25, 0.1728], ["Si", 0.75, 0.0, 0.1728], ["Si", 0.5, 0.75, 0.1728], ["Si", 0.75, 0.5, 0.1728], ["Si", 0.125, 0.125, 0.1296], ["Si", 0.375, 0.375, 0.1296], ["Si", 0.125, 0.625, 0.1296], ["Si", 0.375, 0.875, 0.1296], ["Si", 0.625, 0.125, 0.1296], ["Si", 0.875, 0.375, 0.1296], ["Si", 0.625, 0.625, 0.1296], ["Si", 0.875, 0.875, 0.1296], ["Si", 0.001, 0.9994, 0.0854], ["Si", 0.2509, 0.2496, 0.0854], ["Si", 0.0036, 0.4991, 0.0881], ["Si", 0.2534, 0.7451, 0.0879], ["Si", 0.5106, 0.994, 0.0852], ["Si", 0.7487, 0.2479, 0.0854], ["Si", 0.5002, 0.5015, 0.0838], ["Si", 0.751, 0.7459, 0.0844], ["Si", 0.1249, 0.3794, 0.0433], ["Si", 0.3798, 0.1186, 0.0445], ["Si", 0.1337, 0.8722, 0.0454], ["Si", 0.3691, 0.6257, 0.0401], ["Si", 0.6255, 0.3739, 0.0405], ["Si", 0.8751, 0.122, 0.0417], ["Si", 0.6206, 0.856, 0.0365], ["Si", 0.8884, 0.6245, 0.0432], ["Si", 0.9806, 0.2707, 0.0018], ["Si", 0.2852, 0.9645, 0.0031], ["Si", 0.0377, 0.7321, 0.9995], ["Si", 0.2318, 0.5109, 0.9961], ["Si", 0.5267, 0.2151, 0.0006], ["Si", 0.7637, 0.0353, 0.9842], ["Si", 0.4389, 0.7964, 0.9997], ["Si", 0.781, 0.481, 0.0024], ["O", 0.7115, 0.8477, 0.6554], ["Sc", 0.2932, 0.8201, 0.8385], ["O", 0.2049, 0.9133, 0.7865], ["O", 0.9947, 0.0835, 0.8762], ["Sc", 0.5359, 0.5371, 0.5312], ["O", 0.719, 0.8923, 0.9965], ["Sc", 0.6468, 0.2512, 0.8221], ["N", 0.8015, 0.5508, 0.6294], ["N", 0.2704, 0.2542, 0.7841], ["Si", 0.8098, 0.6913, 0.5226], ["O", 0.8804, 0.3742, 0.9846], ["Sc", 0.0877, 0.0377, 0.5785], ["O", 0.1719, 0.2223, 0.5575], ["O", 0.332, 0.4659, 0.7325], ["O", 0.0684, 0.8715, 0.5483], ["N", 0.1557, 0.4355, 0.6088], ["Sc", 0.8345, 0.9712, 0.5529], ["O", 0.9965, 0.4752, 0.6814], ["O", 0.8532, 0.9157, 0.8572], ["Sc", 0.1988, 0.4797, 0.6818], ["N", 0.287, 0.4209, 0.9575], ["Sc", 0.0178, 0.8798, 0.6596], ["O", 0.1348, 0.6252, 0.9778], ["Si", 0.2549, 0.931, 0.7368], ["O", 0.1737, 0.6425, 0.563], ["Sc", 0.3951, 0.6472, 0.7437], ["Sc", 0.8037, 0.4046, 0.5162], ["Sc", 0.1219, 0.7305, 0.7602], ["O", 0.2241, 0.0221, 0.9586], ["Si", 0.0835, 0.3124, 0.586], ["N", 0.7942, 0.2376, 0.4818], ["O", 0.6341, 0.1441, 0.7643], ["Si", 0.6472, 0.5225, 0.9203], ["Si", 0.5179, 0.9391, 0.8594], ["O", 0.2003, 0.6419, 0.7087], ["Sc", 0.343, 0.1803, 0.8419], ["O", 0.2853, 0.6975, 0.8933], ["O", 0.7297, 0.5714, 0.5357], ["N", 0.5063, 0.6856, 0.6794], ["O", 0.4591, 0.2182, 0.5531], ["N", 0.0442, 0.1071, 0.7694], ["Sc", 0.6793, 0.2349, 0.705], ["Si", 0.8475, 0.0499, 0.8836], ["N", 0.7577, 0.7263, 0.809], ["O", 0.4942, 0.3566, 0.7814], ["O", 0.97, 0.4211, 0.4789], ["N", 0.3736, 0.8395, 0.7238], ["O", 0.463, 0.7667, 0.9491], ["Sc", 0.4205, 0.3143, 0.6017], ["N", 0.9008, 0.9718, 0.7005], ["O", 0.292, 0.0111, 0.5669], ["Si", 0.3709, 0.3339, 0.7527], ["Si", 0.2961, 0.1866, 0.6863], ["Sc", 0.5358, 0.8758, 0.6858], ["O", 0.9909, 0.6913, 0.642], ["Si", 0.8782, 0.775, 0.8358], ["Si", 0.1686, 0.1824, 0.7502], ["O", 0.0416, 0.0726, 0.4626], ["O", 0.7828, 0.3095, 0.6515], ["Si", 0.6086, 0.4567, 0.7708], ["Sc", 0.6163, 0.1937, 0.5137], ["N", 0.6432, 0.1304, 0.9812], ["Sc", 0.4235, 0.3838, 0.9126], ["N", 0.3258, 0.5871, 0.6344], ["Si", 0.2596, 0.5377, 0.5883], ["O", 0.6824, 0.4307, 0.8158], ["O", 0.1815, 0.9419, 0.6335], ["N", 0.8394, 0.0276, 0.9366], ["O", 0.728, 0.6119, 0.888], ["Sc", 0.6164, 0.1715, 0.9171], ["O", 0.5441, 0.6453, 0.5934], ["O", 0.8572, 0.6554, 0.713], ["O", 0.643, 0.895, 0.7416], ["N", 0.1633, 0.2761, 0.702], ["O", 0.4868, 0.0777, 0.4813], ["O", 0.4123, 0.9096, 0.6368], ["N", 0.5001, 0.5597, 0.902], ["Si", 0.7074, 0.4186, 0.6238], ["O", 0.3815, 0.9954, 0.8449], ["O", 0.5063, 0.2399, 0.8613], ["O", 0.1788, 0.7425, 0.4845], ["N", 0.8901, 0.9861, 0.6172], ["O", 0.4858, 0.5802, 0.4719], ["O", 0.6324, 0.3734, 0.919], ["O", 0.2761, 0.2559, 0.8923], ["Sc", 0.0118, 0.2212, 0.4977], ["O", 0.0545, 0.1983, 0.963], ["Sc", 0.042, 0.0125, 0.9364], ["O", 0.7663, 0.7937, 0.558], ["O", 0.3681, 0.4692, 0.5613], ["O", 0.6766, 0.403, 0.7299], ["Sc", 0.6165, 0.6362, 0.8367], ["O", 0.7487, 0.7342, 0.4782], ["O", 0.5674, 0.0015, 0.9016], ["O", 0.885, 0.8897, 0.4435], ["N", 0.3333, 0.1578, 0.6357], ["N", 0.9926, 0.8068, 0.9538], ["O", 0.2673, 0.6841, 0.7935], ["N", 0.5641, 0.6046, 0.7713], ["Sc", 0.7134, 0.7151, 0.7477], ["Si", 0.6752, 0.002, 0.7758], ["Si", 0.095, 0.7379, 0.5287], ["N", 0.9528, 0.1121, 0.5452], ["O", 0.6107, 0.9745, 0.8205], ["Si", 0.7919, 0.98, 0.6603], ["N", 0.7258, 0.5759, 0.9639], ["O", 0.1372, 0.8604, 0.7118], ["O", 0.2231, 0.2267, 0.4769], ["O", 0.8252, 0.018, 0.7805], ["Si", 0.9142, 0.0717, 0.7417], ["N", 0.9547, 0.3705, 0.5622], ["O", 0.939, 0.7022, 0.8771], ["Sc", 0.0428, 0.9766, 0.8223], ["O", 0.358, 0.8893, 0.4539], ["O", 0.1368, 0.8814, 0.8717], ["N", 0.9598, 0.658, 0.5285], ["O", 0.4519, 0.2347, 0.9541], ["Si", 0.905, 0.5932, 0.6699], ["O", 0.7085, 0.0983, 0.5587], ["N", 0.5517, 0.4341, 0.6349], ["Sc", 0.8414, 0.2075, 0.5891], ["Sc", 0.2948, 0.7658, 0.6669], ["Sc", 0.7029, 0.716, 0.6115], ["Sc", 0.3254, 0.1397, 0.5223], ["Si", 0.4334, 0.6998, 0.9039], ["O", 0.6774, 0.0733, 0.6708], ["O", 0.754, 0.1552, 0.8657], ["O", 0.9931, 0.8002, 0.8025], ["Si", 0.3153, 0.0094, 0.6182], ["O", 0.7129, 0.3518, 0.5763], ["O", 0.8616, 0.2052, 0.723], ["N", 0.4888, 0.784, 0.8609], ["Si", 0.4862, 0.5829, 0.6385], ["N", 0.5884, 0.3823, 0.4978], ["O", 0.4162, 0.2587, 0.7088], ["O", 0.3794, 0.3788, 0.4419], ["Sc", 0.2427, 0.2354, 0.953], ["Sc", 0.973, 0.291, 0.68], ["Sc", 0.9866, 0.5505, 0.5842], ["O", 0.0252, 0.2195, 0.6234], ["Sc", 0.8181, 0.7232, 0.9334], ["Sc", 0.1032, 0.7306, 0.9067], ["N", 0.2608, 0.0761, 0.7222]]}, "definitions": "The barrier for holes is the channel's valence edge less the insulator's, and that for electrons is the insulator's conduction edge less the channel's. By our own rule, the glass's valence edge passes over one filled level for every 20 anions, which in oxides usually puts it 0.2 to 0.7 eV under the highest, and with nitrogen can put it further. Its conduction edge passes over up to as many empty levels that are spread over fewer than ten atoms.", "run_times": ["r²SCAN and HSE06 on the channel's crystal in our DFT code (8 atoms): 26 s on 16 vCPUs (Intel Xeon).", "melt, quench and vibrations of the glass with PET-MAD, 6 runs (112 atoms): 1,580 to 2,376 s each on 4 vCPUs (AMD EPYC, Intel Xeon).", "r²SCAN relaxation of the glass in our DFT code, 6 runs (112 atoms): 109 to 357 s each on 16 vCPUs (AMD EPYC, Intel Xeon).", "levels of the glass in our DFT code, once with HSE06 and twice with dielectric-dependent PBE0, 6 runs (112 atoms): 243 to 431 s each on 16 vCPUs (AMD EPYC, Intel Xeon).", "melt and quench of the insulator on the channel with PET-MAD, 10 runs (231 atoms): 549 to 1,728 s each on 16 vCPUs (AMD EPYC, Intel Xeon).", "r²SCAN relaxation of the stack in our DFT code, 10 runs (231 atoms): 118 to 275 s each on 16 vCPUs (AMD EPYC, Intel Xeon)."]}